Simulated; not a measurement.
{"formula": "BaCuZnGa", "space_group": "R3m", "property": "relaxed structure and formation energy", "method": {"name": "r²SCAN", "program": "dft", "known_error": "On alloys and other crystals with few anions or none in our tests, it missed measured formation enthalpies by 0.05 eV per atom and volumes by 1.5% on average. Its competing phases and elements may have used any of our builds. Put on one zero, their energies agreed within 0.13 meV per atom in nine of ten, but about one magnetic run in fifty ended in another state."}, "notes": ["A learned potential took the relaxation's first steps, and DFT finished it. No distortion of lower symmetry was looked for, except any that an order of spins or orbitals brings, so the crystal may be unstable against one.", "The hull is built from a list of measured and predicted phases of these elements, in the same method. Most of those were relaxed by a learned potential and then loosely by DFT, which in a few left the potential's cell as it was.", "In our tests the cohesive energies of 22 transition metals missed by 0.4 eV per atom on average, and a compound carries its elements' errors in proportion.", "The states at the Fermi level are averaged over about 0.1 eV.", "The formation energy is relative to bcc Ba, fcc Cu, hcp Zn and α-Ga.", "Our list of phases has no other structure of this formula, so none was compared."], "values": {"formation_energy_eV_per_atom": -0.278, "energy_above_hull_meV_per_atom": 47, "cohesive_energy_eV_per_atom": 2.84, "band_gap_eV": 0.0, "states_at_fermi_level_per_eV_per_atom": 0.53, "unenhanced_sommerfeld_coefficient_mJ_per_K2_per_mol_of_atoms": 1.25, "density_g_per_cm3": 5.91, "volume_Å3_per_atom": 23.62, "magnetic_order": "none", "dimensions_of_bonding": 3, "is_polar": true, "nearest_neighbours_Å": {"Cu–Zn": 2.49, "Zn–Ga": 2.58, "Ba–Cu": 3.27}, "neighbours": {"Ba": "4 Cu (1 at 3.27 and 3 at 3.61 Å), 4 Ga (1 at 3.42 and 3 at 3.50 Å) and 3 Zn at 3.70 Å", "Cu": "3 Zn at 2.49 Å, 3 Ga at 2.61 Å and 4 Ba (1 at 3.27 and 3 at 3.61 Å)", "Zn": "3 Cu at 2.49 Å, 3 Ga at 2.58 Å and 3 Ba at 3.70 Å", "Ga": "3 Zn at 2.58 Å, 3 Cu at 2.61 Å and 4 Ba (1 at 3.42 and 3 at 3.50 Å)"}, "lowest_mixture_of_other_formulas": [{"formula": "BaCu2Zn3", "space_group": "Cmcm", "share_of_atoms": 0.5, "formation_energy_eV_per_atom": -0.19, "structure_is_from": "Alexandria"}, {"formula": "BaGa2", "space_group": "P6/mmm", "share_of_atoms": 0.25, "formation_energy_eV_per_atom": -0.577, "structure_is_from": "the Materials Project"}, {"formula": "BaCuGa", "space_group": "P2_13", "share_of_atoms": 0.25, "formation_energy_eV_per_atom": -0.341, "structure_is_from": "Alexandria"}], "energy_above_that_mixture_meV_per_atom": 47}, "structure": {"cell": {"a": 4.304, "c": 17.67}, "sites": [["Ba", "3a", 0, 0, 0], ["Cu", "3a", 0, 0, 0.1852], ["Zn", "3a", 0, 0, 0.5115], ["Ga", "3a", 0, 0, 0.8064]], "relaxed_in": "r²SCAN", "before_relaxation": {"source": "a calculated one from the Alexandria database", "space_group": "R3m", "cell": {"a": 4.369, "c": 17.693}, "sites": [["Ba", "3a", 0, 0, 0], ["Cu", "3a", 0, 0, 0.1868], ["Zn", "3a", 0, 0, 0.5133], ["Ga", "3a", 0, 0, 0.8057]]}}, "notes_on_the_results": {"notes": ["No lower state came from starting with parallel spins. The first, coarse run had moments, which died in the relaxation."]}, "run_times": {"relaxation_and_ground_state": ["The learned potential PET-MAD, first guess at the structure, which DFT may not use (4 atoms): 12 s on 4 vCPUs (AMD EPYC).", "r²SCAN single point, 4 runs (4 atoms): from 9 s (320 k-points, light settings) to 15 s (320 k-points, spin-polarised, light settings) on 4 vCPUs (AMD EPYC), summing to 48 s.", "r²SCAN relaxation, 3 runs (4 atoms, 5 steps): from 12 s (500 k-points, spin-polarised) to 18 s (2,560 k-points) on 16 vCPUs (AMD EPYC), summing to 43 s.", "r²SCAN single point with band energies (4 atoms, 500 k-points, bands at 264 k-points): 20 s on 4 vCPUs (AMD EPYC).", "Together these used 17 vCPU-minutes."]}}